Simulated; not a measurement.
{"formula": "CaY2ZrO6", "space_group": "R3", "property": "surface energy and band edges", "of": {"face": "(0 0 0 1)", "terminations": ["Y, with 3 O at 0.90 Å beneath it as cut", "Ca, with 3 O at 0.89 Å beneath it as cut"]}, "method": {"name": "r²SCAN on a slab", "program": "dft"}, "notes": ["The cut breaks 10.6 Ca–O (2.46 Å) and 10.6 Y–O (2.32 Å) bonds per nm², for the two new faces together.", "The slab's two sides differ, so its energy and stress are their means, and any pair of numbers is in the order of the terminations.", "The slab is bare and stoichiometric. A learned potential (PET-OMat) chose its cut.", "The remaining notes are on the crystal's structure and ground state.", "The gap in r²SCAN is typically 20 to 30% too narrow, by our tests."], "caution": "Some of these results are doubtful; see the notes after them.", "structure": {"cell": {"a": 5.707, "c": 14.949}, "sites": [["Ca", "3a", 0, 0, 0], ["Y", "3a", 0, 0, 0.2188], ["Y", "3a", 0, 0, 0.7207], ["Zr", "3a", 0, 0, 0.5086], ["O", "9b", 0.01, 0.3697, 0.7807], ["O", "9b", 0.0586, 0.6748, 0.2741]], "relaxed_in": "r²SCAN", "starting_structure": "a calculated one from the Alexandria database", "slab": {"atoms": 50, "thickness_A": 24.9, "surface_cell": {"a": 5.71, "b": 5.71, "gamma": 120.0}}}, "values": {"mean_surface_energy_J_per_m2": null, "ionisation_energy_eV": null, "electron_affinity_eV": null}, "ground_state": {"method": "r²SCAN", "program": "dft", "energy_above_hull_meV_per_atom": 43, "magnetic_order": "none"}, "notes_on_the_results": {"notes": ["As cut, the slab has an electric field inside, from a polar cut or from charge that passes between its sides, and it wasn't relaxed. Another termination of this face needn't have one. Such a field tilts a slab's levels, and makes its energy depend on its thickness. So its figures are unreliable, and none is given as a value."], "on_the_method": {"known_error": "None applies, since it gives no value."}}, "run_times": {"this_property": ["The learned potential PET-OMat, first guess at the structure, which DFT may not use (10 atoms): 9 s on 4 vCPUs (AMD EPYC).", "The learned potential PET-OMat, screening and relaxations of candidate slabs, 6 runs (at most 128 atoms): from 69 s (1 face) to 8.4 min (14 faces) on 16 vCPUs, summing to 18 min.", "r²SCAN single point, 17 runs: from 23 s (40 atoms, 12 k-points, cell with vacuum) to 4.7 min (90 atoms, 50 k-points, cell with vacuum) on 16 vCPUs, summing to 23 min.", "r²SCAN single point, 6 runs (10 atoms): from 16 s (80 k-points) to 23 s (108 k-points) on 4 vCPUs (Intel Xeon), summing to 2.0 min.", "r²SCAN relaxation in a fixed cell, 2 runs (6 k-points, cell with vacuum): 35 s (40 atoms, 6 steps) and 44 s (60 atoms, 7 steps) on 16 vCPUs (Intel Xeon).", "r²SCAN single point with band energies (60 atoms, 12 k-points, bands at 29 k-points, cell with vacuum): 41 s on 16 vCPUs (AMD EPYC).", "r²SCAN single point with band energies, 2 runs (10 atoms, bands at 1 k-point): 8 s (50 k-points) and 9 s (4×4×4 k-mesh) on 4 vCPUs (Intel Xeon).", "HSE06 single point with band energies (10 atoms, 50 k-points, bands at 6 k-points): 23 s on 16 vCPUs (Intel Xeon).", "HSE06 single point (40 atoms, 6 k-points, cell with vacuum): 38 s on 16 vCPUs (AMD EPYC).", "Together these used 12 vCPU-hours.", "These runs were for 7 cuts of its faces together."]}}